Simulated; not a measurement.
{"series": "A molecule breaks one of a surface atom's bonds (the etchant: ClF₃; the proton's relay: none; the atom's end groups: F₂; the atom's bonds to the solid: 2; the earlier steps: 1 × HF; the kind of bond: one to the solid)", "what_changes": "the surface and its site", "about": "These values are gathered from the members' own records, and the series may have further members that aren't given here. A pair of members is compared in the methods that have both. The methods disagree on it if two put it in opposite orders, each by more than any stated margin, and it's otherwise too close to tell if one is within that margin. Signs are counted likewise. A percentage is null where the mean size is within the margin. Agreement between methods doesn't show that they're right.", "quantities": [{"quantity": "the barrier from the lowest earlier minimum on the surface to the saddle, in eV", "methods_and_checks": [{"for": ["amorphous SiO₂ with 4.1 F per nm²; site 1; (*O)₂SiF₂; bond to *O (a back bond)", "amorphous SiO₂ with 4.1 OH per nm²; site 1; (*O)₂SiF₂; bond to *O (a back bond)", "α-cristobalite SiO₂(101) with 4.9 F per nm²; site 1; (*O)₂SiF₂; bond to *O (a back bond)"], "about": "Plane-wave PAW DFT on slabs in VASP 6.6.1, with no zero-point terms. A learned potential proposed the structures, r²SCAN+rVV10 converged them, and any other method is a single point on those. Where 17 saddles from the same search were set against experiments, mostly for small molecules on silicon and metals, r²SCAN+rVV10's energy from the gas was off by 0.38 eV on average (70% of their mean size), and too low in 16. Against seven measured activation energies of eliminations from silanes, halodisilanes and germanes in the gas, r²SCAN+rVV10 with zero-point terms was off by 0.18 eV on average (8%), and missed our mark on the changes between like reactions (0.28 eV off, or about 100% of their mean size). On those molecules ωB97M-V (7%) and CCSD(T) (5%) met our marks. The highest step of one atom's removal didn't predict the measured activation energies of eight whole etches of Si and SiO₂, and missed our mark. Three of those, all by halogens or their atoms, had a stage for which no path to a stable product was found, and the other five were off by 0.8 eV on average (about 80%). These checks, and any counts of repeated searches, are from calculations in our DFT code, another code. The quickest 26 of 28 steps that were searched afresh in both codes had the same sort of outcome, though in one a search found only a part of the path. Their r²SCAN+rVV10 barriers and other energies differed by a mean 0.018 eV (under 2%), and by at most 0.05 eV but for two reaction energies (0.13 and 0.28 eV), whose searches probably found different products. The other 2 weren't compared. RPBE has no dispersion term, so can put a state that dispersion binds, as it does a large adsorbed molecule, far too high. The methods' agreement is therefore also counted without it. A value “on a cluster” is a hybrid's on the slab, corrected to the named method on a cluster that is cut from it, and so isn't independent of that hybrid's."}, {"for": ["amorphous Si₃N₄ with 4.3 F and 4.3 NH per nm²; site 1; (*N)₂SiF₂; bond to *N (a back bond)"], "about": "Plane-wave PAW DFT on slabs in VASP 6.6.1, with no zero-point terms. A learned potential proposed the structures, r²SCAN+rVV10 converged them, and any other method is a single point on those. Where 17 saddles from the same search were set against experiments, mostly for small molecules on silicon and metals, r²SCAN+rVV10's energy from the gas was off by 0.38 eV on average (70% of their mean size), and too low in 16. Against seven measured activation energies of eliminations from silanes, halodisilanes and germanes in the gas, r²SCAN+rVV10 with zero-point terms was off by 0.18 eV on average (8%), and missed our mark on the changes between like reactions (0.28 eV off, or about 100% of their mean size). On those molecules ωB97M-V (7%) and CCSD(T) (5%) met our marks. The highest step of one atom's removal didn't predict the measured activation energies of eight whole etches of Si and SiO₂, and missed our mark. Three of those, all by halogens or their atoms, had a stage for which no path to a stable product was found, and the other five were off by 0.8 eV on average (about 80%). These checks, and any counts of repeated searches, are from calculations in our DFT code, another code. The quickest 26 of 28 steps that were searched afresh in both codes had the same sort of outcome, though in one a search found only a part of the path. Their r²SCAN+rVV10 barriers and other energies differed by a mean 0.018 eV (under 2%), and by at most 0.05 eV but for two reaction energies (0.13 and 0.28 eV), whose searches probably found different products. The other 2 weren't compared. RPBE has no dispersion term, so can put a state that dispersion binds, as it does a large adsorbed molecule, far too high. The methods' agreement is therefore also counted without it."}], "members": [{"member": "amorphous SiO₂ with 4.1 F per nm²; site 1; (*O)₂SiF₂; bond to *O (a back bond)", "note": "Its own record lists a doubt.", "r²SCAN+rVV10": 0.66, "CCSD(T) on a cluster": 0.83, "HSE06-D3(BJ)": 0.78, "rev-vdW-DF2": 0.63, "RPBE": 0.89, "ωB97M-V on a cluster": 0.81}, {"member": "amorphous SiO₂ with 4.1 OH per nm²; site 1; (*O)₂SiF₂; bond to *O (a back bond)", "note": "Its own record lists a doubt.", "r²SCAN+rVV10": 0.64, "HSE06-D3(BJ)": 0.65, "rev-vdW-DF2": 0.64, "RPBE": 0.84, "ωB97M-V on a cluster": 0.55}, {"member": "amorphous Si₃N₄ with 4.3 F and 4.3 NH per nm²; site 1; (*N)₂SiF₂; bond to *N (a back bond)", "note": "Its own record lists a doubt.", "r²SCAN+rVV10": 0.88, "HSE06-D3(BJ)": 1.39, "rev-vdW-DF2": 0.77, "RPBE": 0.73}, {"member": "α-cristobalite SiO₂(101) with 4.9 F per nm²; site 1; (*O)₂SiF₂; bond to *O (a back bond)", "note": "Its own record lists a doubt.", "r²SCAN+rVV10": 0.78, "CCSD(T) on a cluster": 1.07, "HSE06-D3(BJ)": 1.02, "rev-vdW-DF2": 0.77, "RPBE": 1.3, "ωB97M-V on a cluster": 1.04}], "agreement": {"margin": 0.03, "all methods but CCSD(T) on a cluster and RPBE and ωB97M-V on a cluster": {"on_each_member's_sign": {"agree": 4, "disagree": 0}, "on_each_pair's_order": {"agree": 4, "disagree": 0, "too_close_to_tell": 2}}, "all methods": {"on_each_member's_sign": {"agree": 4, "disagree": 0}, "on_each_pair's_order": {"agree": 2, "disagree": 3, "too_close_to_tell": 1}}, "HSE06-D3(BJ) against r²SCAN+rVV10": {"on_each_member's_sign": {"agree": 4, "disagree": 0}, "on_each_pair's_order": {"agree": 5, "disagree": 0, "too_close_to_tell": 1}, "mean_difference": 0.22, "mean_absolute_difference_as_percent_of_the_mean_size": 29.7, "mean_absolute_difference_in_changes_between_members_as_percent_of_their_mean_size": 192.9}, "rev-vdW-DF2 against r²SCAN+rVV10": {"on_each_member's_sign": {"agree": 4, "disagree": 0}, "on_each_pair's_order": {"agree": 4, "disagree": 0, "too_close_to_tell": 2}, "mean_difference": -0.0375, "mean_absolute_difference_as_percent_of_the_mean_size": 5.1, "mean_absolute_difference_in_changes_between_members_as_percent_of_their_mean_size": 41.7}, "RPBE against r²SCAN+rVV10": {"on_each_member's_sign": {"agree": 4, "disagree": 0}, "on_each_pair's_order": {"agree": 2, "disagree": 3, "too_close_to_tell": 1}, "mean_difference": 0.2, "mean_absolute_difference_as_percent_of_the_mean_size": 37.2, "mean_absolute_difference_in_changes_between_members_as_percent_of_their_mean_size": 242.9}, "ωB97M-V on a cluster against r²SCAN+rVV10": {"on_each_member's_sign": {"agree": 3, "disagree": 0}, "on_each_pair's_order": {"agree": 2, "disagree": 0, "too_close_to_tell": 1}, "mean_difference": 0.107, "mean_absolute_difference_as_percent_of_the_mean_size": 24.0, "mean_absolute_difference_in_changes_between_members_as_percent_of_their_mean_size": 250.0}, "CCSD(T) on a cluster against r²SCAN+rVV10": {"on_each_member's_sign": {"agree": 2, "disagree": 0}, "on_each_pair's_order": {"agree": 1, "disagree": 0}, "mean_difference": 0.23, "mean_absolute_difference_as_percent_of_the_mean_size": 31.9, "mean_absolute_difference_in_changes_between_members_as_percent_of_their_mean_size": 100.0}}}, {"quantity": "the largest rise on the whole way from the reactants to the products, any desorption included, in eV", "methods_and_checks": [{"for": ["amorphous SiO₂ with 4.1 F per nm²; site 1; (*O)₂SiF₂; bond to *O (a back bond)", "amorphous SiO₂ with 4.1 OH per nm²; site 1; (*O)₂SiF₂; bond to *O (a back bond)", "α-cristobalite SiO₂(101) with 4.9 F per nm²; site 1; (*O)₂SiF₂; bond to *O (a back bond)"], "about": "Plane-wave PAW DFT on slabs in VASP 6.6.1, with no zero-point terms. A learned potential proposed the structures, r²SCAN+rVV10 converged them, and any other method is a single point on those. Where 17 saddles from the same search were set against experiments, mostly for small molecules on silicon and metals, r²SCAN+rVV10's energy from the gas was off by 0.38 eV on average (70% of their mean size), and too low in 16. Against seven measured activation energies of eliminations from silanes, halodisilanes and germanes in the gas, r²SCAN+rVV10 with zero-point terms was off by 0.18 eV on average (8%), and missed our mark on the changes between like reactions (0.28 eV off, or about 100% of their mean size). On those molecules ωB97M-V (7%) and CCSD(T) (5%) met our marks. The highest step of one atom's removal didn't predict the measured activation energies of eight whole etches of Si and SiO₂, and missed our mark. Three of those, all by halogens or their atoms, had a stage for which no path to a stable product was found, and the other five were off by 0.8 eV on average (about 80%). These checks, and any counts of repeated searches, are from calculations in our DFT code, another code. The quickest 26 of 28 steps that were searched afresh in both codes had the same sort of outcome, though in one a search found only a part of the path. Their r²SCAN+rVV10 barriers and other energies differed by a mean 0.018 eV (under 2%), and by at most 0.05 eV but for two reaction energies (0.13 and 0.28 eV), whose searches probably found different products. The other 2 weren't compared. RPBE has no dispersion term, so can put a state that dispersion binds, as it does a large adsorbed molecule, far too high. The methods' agreement is therefore also counted without it. A value “on a cluster” is a hybrid's on the slab, corrected to the named method on a cluster that is cut from it, and so isn't independent of that hybrid's."}, {"for": ["amorphous Si₃N₄ with 4.3 F and 4.3 NH per nm²; site 1; (*N)₂SiF₂; bond to *N (a back bond)"], "about": "Plane-wave PAW DFT on slabs in VASP 6.6.1, with no zero-point terms. A learned potential proposed the structures, r²SCAN+rVV10 converged them, and any other method is a single point on those. Where 17 saddles from the same search were set against experiments, mostly for small molecules on silicon and metals, r²SCAN+rVV10's energy from the gas was off by 0.38 eV on average (70% of their mean size), and too low in 16. Against seven measured activation energies of eliminations from silanes, halodisilanes and germanes in the gas, r²SCAN+rVV10 with zero-point terms was off by 0.18 eV on average (8%), and missed our mark on the changes between like reactions (0.28 eV off, or about 100% of their mean size). On those molecules ωB97M-V (7%) and CCSD(T) (5%) met our marks. The highest step of one atom's removal didn't predict the measured activation energies of eight whole etches of Si and SiO₂, and missed our mark. Three of those, all by halogens or their atoms, had a stage for which no path to a stable product was found, and the other five were off by 0.8 eV on average (about 80%). These checks, and any counts of repeated searches, are from calculations in our DFT code, another code. The quickest 26 of 28 steps that were searched afresh in both codes had the same sort of outcome, though in one a search found only a part of the path. Their r²SCAN+rVV10 barriers and other energies differed by a mean 0.018 eV (under 2%), and by at most 0.05 eV but for two reaction energies (0.13 and 0.28 eV), whose searches probably found different products. The other 2 weren't compared. RPBE has no dispersion term, so can put a state that dispersion binds, as it does a large adsorbed molecule, far too high. The methods' agreement is therefore also counted without it."}], "members": [{"member": "amorphous SiO₂ with 4.1 F per nm²; site 1; (*O)₂SiF₂; bond to *O (a back bond)", "note": "Its own record lists a doubt.", "r²SCAN+rVV10": 0.66, "CCSD(T) on a cluster": 0.83, "HSE06-D3(BJ)": 0.78, "rev-vdW-DF2": 0.63, "RPBE": 1.2, "ωB97M-V on a cluster": 0.81}, {"member": "amorphous SiO₂ with 4.1 OH per nm²; site 1; (*O)₂SiF₂; bond to *O (a back bond)", "note": "Its own record lists a doubt.", "r²SCAN+rVV10": 0.64, "HSE06-D3(BJ)": 0.65, "rev-vdW-DF2": 0.64, "RPBE": 1.11, "ωB97M-V on a cluster": 0.55}, {"member": "amorphous Si₃N₄ with 4.3 F and 4.3 NH per nm²; site 1; (*N)₂SiF₂; bond to *N (a back bond)", "note": "Its own record lists a doubt.", "r²SCAN+rVV10": 0.88, "HSE06-D3(BJ)": 1.39, "rev-vdW-DF2": 0.77, "RPBE": 0.79}, {"member": "α-cristobalite SiO₂(101) with 4.9 F per nm²; site 1; (*O)₂SiF₂; bond to *O (a back bond)", "note": "Its own record lists a doubt.", "r²SCAN+rVV10": 0.78, "CCSD(T) on a cluster": 1.07, "HSE06-D3(BJ)": 1.02, "rev-vdW-DF2": 0.77, "RPBE": 1.41, "ωB97M-V on a cluster": 1.04}], "agreement": {"margin": 0.03, "all methods but CCSD(T) on a cluster and RPBE and ωB97M-V on a cluster": {"on_each_member's_sign": {"agree": 4, "disagree": 0}, "on_each_pair's_order": {"agree": 4, "disagree": 0, "too_close_to_tell": 2}}, "all methods": {"on_each_member's_sign": {"agree": 4, "disagree": 0}, "on_each_pair's_order": {"agree": 2, "disagree": 3, "too_close_to_tell": 1}}, "HSE06-D3(BJ) against r²SCAN+rVV10": {"on_each_member's_sign": {"agree": 4, "disagree": 0}, "on_each_pair's_order": {"agree": 5, "disagree": 0, "too_close_to_tell": 1}, "mean_difference": 0.22, "mean_absolute_difference_as_percent_of_the_mean_size": 29.7, "mean_absolute_difference_in_changes_between_members_as_percent_of_their_mean_size": 192.9}, "rev-vdW-DF2 against r²SCAN+rVV10": {"on_each_member's_sign": {"agree": 4, "disagree": 0}, "on_each_pair's_order": {"agree": 4, "disagree": 0, "too_close_to_tell": 2}, "mean_difference": -0.0375, "mean_absolute_difference_as_percent_of_the_mean_size": 5.1, "mean_absolute_difference_in_changes_between_members_as_percent_of_their_mean_size": 41.7}, "RPBE against r²SCAN+rVV10": {"on_each_member's_sign": {"agree": 4, "disagree": 0}, "on_each_pair's_order": {"agree": 2, "disagree": 3, "too_close_to_tell": 1}, "mean_difference": 0.387, "mean_absolute_difference_as_percent_of_the_mean_size": 58.4, "mean_absolute_difference_in_changes_between_members_as_percent_of_their_mean_size": 265.5}, "ωB97M-V on a cluster against r²SCAN+rVV10": {"on_each_member's_sign": {"agree": 3, "disagree": 0}, "on_each_pair's_order": {"agree": 2, "disagree": 0, "too_close_to_tell": 1}, "mean_difference": 0.107, "mean_absolute_difference_as_percent_of_the_mean_size": 24.0, "mean_absolute_difference_in_changes_between_members_as_percent_of_their_mean_size": 250.0}, "CCSD(T) on a cluster against r²SCAN+rVV10": {"on_each_member's_sign": {"agree": 2, "disagree": 0}, "on_each_pair's_order": {"agree": 1, "disagree": 0}, "mean_difference": 0.23, "mean_absolute_difference_as_percent_of_the_mean_size": 31.9, "mean_absolute_difference_in_changes_between_members_as_percent_of_their_mean_size": 100.0}}}, {"quantity": "the saddle's energy from the gas, in eV", "methods_and_checks": [{"for": ["amorphous SiO₂ with 4.1 F per nm²; site 1; (*O)₂SiF₂; bond to *O (a back bond)", "amorphous SiO₂ with 4.1 OH per nm²; site 1; (*O)₂SiF₂; bond to *O (a back bond)", "α-cristobalite SiO₂(101) with 4.9 F per nm²; site 1; (*O)₂SiF₂; bond to *O (a back bond)"], "about": "Plane-wave PAW DFT on slabs in VASP 6.6.1, with no zero-point terms. A learned potential proposed the structures, r²SCAN+rVV10 converged them, and any other method is a single point on those. Where 17 saddles from the same search were set against experiments, mostly for small molecules on silicon and metals, r²SCAN+rVV10's energy from the gas was off by 0.38 eV on average (70% of their mean size), and too low in 16. Against seven measured activation energies of eliminations from silanes, halodisilanes and germanes in the gas, r²SCAN+rVV10 with zero-point terms was off by 0.18 eV on average (8%), and missed our mark on the changes between like reactions (0.28 eV off, or about 100% of their mean size). On those molecules ωB97M-V (7%) and CCSD(T) (5%) met our marks. The highest step of one atom's removal didn't predict the measured activation energies of eight whole etches of Si and SiO₂, and missed our mark. Three of those, all by halogens or their atoms, had a stage for which no path to a stable product was found, and the other five were off by 0.8 eV on average (about 80%). These checks, and any counts of repeated searches, are from calculations in our DFT code, another code. The quickest 26 of 28 steps that were searched afresh in both codes had the same sort of outcome, though in one a search found only a part of the path. Their r²SCAN+rVV10 barriers and other energies differed by a mean 0.018 eV (under 2%), and by at most 0.05 eV but for two reaction energies (0.13 and 0.28 eV), whose searches probably found different products. The other 2 weren't compared. RPBE has no dispersion term, so can put a state that dispersion binds, as it does a large adsorbed molecule, far too high. The methods' agreement is therefore also counted without it. A value “on a cluster” is a hybrid's on the slab, corrected to the named method on a cluster that is cut from it, and so isn't independent of that hybrid's."}, {"for": ["amorphous Si₃N₄ with 4.3 F and 4.3 NH per nm²; site 1; (*N)₂SiF₂; bond to *N (a back bond)"], "about": "Plane-wave PAW DFT on slabs in VASP 6.6.1, with no zero-point terms. A learned potential proposed the structures, r²SCAN+rVV10 converged them, and any other method is a single point on those. Where 17 saddles from the same search were set against experiments, mostly for small molecules on silicon and metals, r²SCAN+rVV10's energy from the gas was off by 0.38 eV on average (70% of their mean size), and too low in 16. Against seven measured activation energies of eliminations from silanes, halodisilanes and germanes in the gas, r²SCAN+rVV10 with zero-point terms was off by 0.18 eV on average (8%), and missed our mark on the changes between like reactions (0.28 eV off, or about 100% of their mean size). On those molecules ωB97M-V (7%) and CCSD(T) (5%) met our marks. The highest step of one atom's removal didn't predict the measured activation energies of eight whole etches of Si and SiO₂, and missed our mark. Three of those, all by halogens or their atoms, had a stage for which no path to a stable product was found, and the other five were off by 0.8 eV on average (about 80%). These checks, and any counts of repeated searches, are from calculations in our DFT code, another code. The quickest 26 of 28 steps that were searched afresh in both codes had the same sort of outcome, though in one a search found only a part of the path. Their r²SCAN+rVV10 barriers and other energies differed by a mean 0.018 eV (under 2%), and by at most 0.05 eV but for two reaction energies (0.13 and 0.28 eV), whose searches probably found different products. The other 2 weren't compared. RPBE has no dispersion term, so can put a state that dispersion binds, as it does a large adsorbed molecule, far too high. The methods' agreement is therefore also counted without it."}], "members": [{"member": "amorphous SiO₂ with 4.1 F per nm²; site 1; (*O)₂SiF₂; bond to *O (a back bond)", "note": "Its own record lists a doubt.", "r²SCAN+rVV10": 0.18, "CCSD(T) on a cluster": 0.53, "HSE06-D3(BJ)": 0.51, "rev-vdW-DF2": 0.26, "RPBE": 1.2, "ωB97M-V on a cluster": 0.51}, {"member": "amorphous SiO₂ with 4.1 OH per nm²; site 1; (*O)₂SiF₂; bond to *O (a back bond)", "note": "Its own record lists a doubt.", "r²SCAN+rVV10": -0.1, "HSE06-D3(BJ)": 0.18, "rev-vdW-DF2": -0.05, "RPBE": 1.11, "ωB97M-V on a cluster": 0.12}, {"member": "amorphous Si₃N₄ with 4.3 F and 4.3 NH per nm²; site 1; (*N)₂SiF₂; bond to *N (a back bond)", "note": "Its own record lists a doubt.", "r²SCAN+rVV10": 0.22, "HSE06-D3(BJ)": 0.99, "rev-vdW-DF2": 0.12, "RPBE": 0.79}, {"member": "α-cristobalite SiO₂(101) with 4.9 F per nm²; site 1; (*O)₂SiF₂; bond to *O (a back bond)", "note": "Its own record lists a doubt.", "r²SCAN+rVV10": 0.43, "CCSD(T) on a cluster": 0.8, "HSE06-D3(BJ)": 0.76, "rev-vdW-DF2": 0.51, "RPBE": 1.41, "ωB97M-V on a cluster": 0.77}], "agreement": {"margin": 0.03, "all methods but CCSD(T) on a cluster and RPBE and ωB97M-V on a cluster": {"on_each_member's_sign": {"agree": 3, "disagree": 1}, "on_each_pair's_order": {"agree": 4, "disagree": 2}}, "all methods": {"on_each_member's_sign": {"agree": 3, "disagree": 1}, "on_each_pair's_order": {"agree": 3, "disagree": 3}}, "HSE06-D3(BJ) against r²SCAN+rVV10": {"on_each_member's_sign": {"agree": 3, "disagree": 1}, "on_each_pair's_order": {"agree": 5, "disagree": 1}, "mean_difference": 0.427, "mean_absolute_difference_as_percent_of_the_mean_size": 183.9, "mean_absolute_difference_in_changes_between_members_as_percent_of_their_mean_size": 90.2}, "rev-vdW-DF2 against r²SCAN+rVV10": {"on_each_member's_sign": {"agree": 4, "disagree": 0}, "on_each_pair's_order": {"agree": 5, "disagree": 1}, "mean_difference": 0.0275, "mean_absolute_difference_as_percent_of_the_mean_size": 33.3, "mean_absolute_difference_in_changes_between_members_as_percent_of_their_mean_size": 35.0}, "RPBE against r²SCAN+rVV10": {"on_each_member's_sign": {"agree": 3, "disagree": 1}, "on_each_pair's_order": {"agree": 4, "disagree": 2}, "mean_difference": 0.945, "mean_absolute_difference_as_percent_of_the_mean_size": 406.5, "mean_absolute_difference_in_changes_between_members_as_percent_of_their_mean_size": 120.2}, "ωB97M-V on a cluster against r²SCAN+rVV10": {"on_each_member's_sign": {"agree": 2, "disagree": 1}, "on_each_pair's_order": {"agree": 3, "disagree": 0}, "mean_difference": 0.297, "mean_absolute_difference_as_percent_of_the_mean_size": 125.4, "mean_absolute_difference_in_changes_between_members_as_percent_of_their_mean_size": 22.6}, "CCSD(T) on a cluster against r²SCAN+rVV10": {"on_each_member's_sign": {"agree": 2, "disagree": 0}, "on_each_pair's_order": {"agree": 1, "disagree": 0}, "mean_difference": 0.36, "mean_absolute_difference_as_percent_of_the_mean_size": 118.0, "mean_absolute_difference_in_changes_between_members_as_percent_of_their_mean_size": 8.0}}}, {"quantity": "the adsorption energy, in eV", "methods_and_checks": [{"for": ["amorphous SiO₂ with 4.1 F per nm²; site 1; (*O)₂SiF₂; bond to *O (a back bond)", "amorphous SiO₂ with 4.1 OH per nm²; site 1; (*O)₂SiF₂; bond to *O (a back bond)", "α-cristobalite SiO₂(101) with 4.9 F per nm²; site 1; (*O)₂SiF₂; bond to *O (a back bond)"], "about": "Plane-wave PAW DFT on slabs in VASP 6.6.1, with no zero-point terms. A learned potential proposed the structures, r²SCAN+rVV10 converged them, and any other method is a single point on those. Where 17 saddles from the same search were set against experiments, mostly for small molecules on silicon and metals, r²SCAN+rVV10's energy from the gas was off by 0.38 eV on average (70% of their mean size), and too low in 16. Against seven measured activation energies of eliminations from silanes, halodisilanes and germanes in the gas, r²SCAN+rVV10 with zero-point terms was off by 0.18 eV on average (8%), and missed our mark on the changes between like reactions (0.28 eV off, or about 100% of their mean size). On those molecules ωB97M-V (7%) and CCSD(T) (5%) met our marks. The highest step of one atom's removal didn't predict the measured activation energies of eight whole etches of Si and SiO₂, and missed our mark. Three of those, all by halogens or their atoms, had a stage for which no path to a stable product was found, and the other five were off by 0.8 eV on average (about 80%). These checks, and any counts of repeated searches, are from calculations in our DFT code, another code. The quickest 26 of 28 steps that were searched afresh in both codes had the same sort of outcome, though in one a search found only a part of the path. Their r²SCAN+rVV10 barriers and other energies differed by a mean 0.018 eV (under 2%), and by at most 0.05 eV but for two reaction energies (0.13 and 0.28 eV), whose searches probably found different products. The other 2 weren't compared. RPBE has no dispersion term, so can put a state that dispersion binds, as it does a large adsorbed molecule, far too high. The methods' agreement is therefore also counted without it. A value “on a cluster” is a hybrid's on the slab, corrected to the named method on a cluster that is cut from it, and so isn't independent of that hybrid's."}, {"for": ["amorphous Si₃N₄ with 4.3 F and 4.3 NH per nm²; site 1; (*N)₂SiF₂; bond to *N (a back bond)"], "about": "Plane-wave PAW DFT on slabs in VASP 6.6.1, with no zero-point terms. A learned potential proposed the structures, r²SCAN+rVV10 converged them, and any other method is a single point on those. Where 17 saddles from the same search were set against experiments, mostly for small molecules on silicon and metals, r²SCAN+rVV10's energy from the gas was off by 0.38 eV on average (70% of their mean size), and too low in 16. Against seven measured activation energies of eliminations from silanes, halodisilanes and germanes in the gas, r²SCAN+rVV10 with zero-point terms was off by 0.18 eV on average (8%), and missed our mark on the changes between like reactions (0.28 eV off, or about 100% of their mean size). On those molecules ωB97M-V (7%) and CCSD(T) (5%) met our marks. The highest step of one atom's removal didn't predict the measured activation energies of eight whole etches of Si and SiO₂, and missed our mark. Three of those, all by halogens or their atoms, had a stage for which no path to a stable product was found, and the other five were off by 0.8 eV on average (about 80%). These checks, and any counts of repeated searches, are from calculations in our DFT code, another code. The quickest 26 of 28 steps that were searched afresh in both codes had the same sort of outcome, though in one a search found only a part of the path. Their r²SCAN+rVV10 barriers and other energies differed by a mean 0.018 eV (under 2%), and by at most 0.05 eV but for two reaction energies (0.13 and 0.28 eV), whose searches probably found different products. The other 2 weren't compared. RPBE has no dispersion term, so can put a state that dispersion binds, as it does a large adsorbed molecule, far too high. The methods' agreement is therefore also counted without it."}], "members": [{"member": "amorphous SiO₂ with 4.1 F per nm²; site 1; (*O)₂SiF₂; bond to *O (a back bond)", "note": "Its own record lists a doubt.", "r²SCAN+rVV10": -0.48, "CCSD(T) on a cluster": -0.3, "HSE06-D3(BJ)": -0.27, "rev-vdW-DF2": -0.37, "RPBE": 0.31, "ωB97M-V on a cluster": -0.29}, {"member": "amorphous SiO₂ with 4.1 OH per nm²; site 1; (*O)₂SiF₂; bond to *O (a back bond)", "note": "Its own record lists a doubt.", "r²SCAN+rVV10": -0.74, "HSE06-D3(BJ)": -0.47, "rev-vdW-DF2": -0.69, "RPBE": 0.27, "ωB97M-V on a cluster": -0.43}, {"member": "amorphous Si₃N₄ with 4.3 F and 4.3 NH per nm²; site 1; (*N)₂SiF₂; bond to *N (a back bond)", "note": "Its own record lists a doubt.", "r²SCAN+rVV10": -0.66, "HSE06-D3(BJ)": -0.41, "rev-vdW-DF2": -0.65, "RPBE": 0.06}, {"member": "α-cristobalite SiO₂(101) with 4.9 F per nm²; site 1; (*O)₂SiF₂; bond to *O (a back bond)", "note": "Its own record lists a doubt.", "r²SCAN+rVV10": -0.35, "CCSD(T) on a cluster": -0.28, "HSE06-D3(BJ)": -0.26, "rev-vdW-DF2": -0.26, "RPBE": 0.11, "ωB97M-V on a cluster": -0.27}], "agreement": {"margin": 0.03, "all methods but CCSD(T) on a cluster and RPBE and ωB97M-V on a cluster": {"on_each_member's_sign": {"agree": 4, "disagree": 0}, "on_each_pair's_order": {"agree": 5, "disagree": 0, "too_close_to_tell": 1}}, "all methods": {"on_each_member's_sign": {"agree": 0, "disagree": 4}, "on_each_pair's_order": {"agree": 3, "disagree": 3}}, "HSE06-D3(BJ) against r²SCAN+rVV10": {"on_each_member's_sign": {"agree": 4, "disagree": 0}, "on_each_pair's_order": {"agree": 5, "disagree": 0, "too_close_to_tell": 1}, "mean_difference": 0.205, "mean_absolute_difference_as_percent_of_the_mean_size": 36.8, "mean_absolute_difference_in_changes_between_members_as_percent_of_their_mean_size": 43.0}, "rev-vdW-DF2 against r²SCAN+rVV10": {"on_each_member's_sign": {"agree": 4, "disagree": 0}, "on_each_pair's_order": {"agree": 6, "disagree": 0}, "mean_difference": 0.065, "mean_absolute_difference_as_percent_of_the_mean_size": 11.7, "mean_absolute_difference_in_changes_between_members_as_percent_of_their_mean_size": 25.2}, "RPBE against r²SCAN+rVV10": {"on_each_member's_sign": {"agree": 0, "disagree": 4}, "on_each_pair's_order": {"agree": 3, "disagree": 3}, "mean_difference": 0.745, "mean_absolute_difference_as_percent_of_the_mean_size": 133.6, "mean_absolute_difference_in_changes_between_members_as_percent_of_their_mean_size": 127.4}, "ωB97M-V on a cluster against r²SCAN+rVV10": {"on_each_member's_sign": {"agree": 3, "disagree": 0}, "on_each_pair's_order": {"agree": 2, "disagree": 0, "too_close_to_tell": 1}, "mean_difference": 0.193, "mean_absolute_difference_as_percent_of_the_mean_size": 36.9, "mean_absolute_difference_in_changes_between_members_as_percent_of_their_mean_size": 59.0}, "CCSD(T) on a cluster against r²SCAN+rVV10": {"on_each_member's_sign": {"agree": 2, "disagree": 0}, "on_each_pair's_order": {"agree": 0, "disagree": 0, "too_close_to_tell": 1}, "mean_difference": 0.125, "mean_absolute_difference_as_percent_of_the_mean_size": 30.1, "mean_absolute_difference_in_changes_between_members_as_percent_of_their_mean_size": 84.6}}}, {"quantity": "the reaction energy, in eV", "methods_and_checks": [{"for": ["amorphous SiO₂ with 4.1 F per nm²; site 1; (*O)₂SiF₂; bond to *O (a back bond)", "amorphous SiO₂ with 4.1 OH per nm²; site 1; (*O)₂SiF₂; bond to *O (a back bond)", "α-cristobalite SiO₂(101) with 4.9 F per nm²; site 1; (*O)₂SiF₂; bond to *O (a back bond)"], "about": "Plane-wave PAW DFT on slabs in VASP 6.6.1, with no zero-point terms. A learned potential proposed the structures, r²SCAN+rVV10 converged them, and any other method is a single point on those. Where 17 saddles from the same search were set against experiments, mostly for small molecules on silicon and metals, r²SCAN+rVV10's energy from the gas was off by 0.38 eV on average (70% of their mean size), and too low in 16. Against seven measured activation energies of eliminations from silanes, halodisilanes and germanes in the gas, r²SCAN+rVV10 with zero-point terms was off by 0.18 eV on average (8%), and missed our mark on the changes between like reactions (0.28 eV off, or about 100% of their mean size). On those molecules ωB97M-V (7%) and CCSD(T) (5%) met our marks. The highest step of one atom's removal didn't predict the measured activation energies of eight whole etches of Si and SiO₂, and missed our mark. Three of those, all by halogens or their atoms, had a stage for which no path to a stable product was found, and the other five were off by 0.8 eV on average (about 80%). These checks, and any counts of repeated searches, are from calculations in our DFT code, another code. The quickest 26 of 28 steps that were searched afresh in both codes had the same sort of outcome, though in one a search found only a part of the path. Their r²SCAN+rVV10 barriers and other energies differed by a mean 0.018 eV (under 2%), and by at most 0.05 eV but for two reaction energies (0.13 and 0.28 eV), whose searches probably found different products. The other 2 weren't compared. RPBE has no dispersion term, so can put a state that dispersion binds, as it does a large adsorbed molecule, far too high. The methods' agreement is therefore also counted without it. A value “on a cluster” is a hybrid's on the slab, corrected to the named method on a cluster that is cut from it, and so isn't independent of that hybrid's."}, {"for": ["amorphous Si₃N₄ with 4.3 F and 4.3 NH per nm²; site 1; (*N)₂SiF₂; bond to *N (a back bond)"], "about": "Plane-wave PAW DFT on slabs in VASP 6.6.1, with no zero-point terms. A learned potential proposed the structures, r²SCAN+rVV10 converged them, and any other method is a single point on those. Where 17 saddles from the same search were set against experiments, mostly for small molecules on silicon and metals, r²SCAN+rVV10's energy from the gas was off by 0.38 eV on average (70% of their mean size), and too low in 16. Against seven measured activation energies of eliminations from silanes, halodisilanes and germanes in the gas, r²SCAN+rVV10 with zero-point terms was off by 0.18 eV on average (8%), and missed our mark on the changes between like reactions (0.28 eV off, or about 100% of their mean size). On those molecules ωB97M-V (7%) and CCSD(T) (5%) met our marks. The highest step of one atom's removal didn't predict the measured activation energies of eight whole etches of Si and SiO₂, and missed our mark. Three of those, all by halogens or their atoms, had a stage for which no path to a stable product was found, and the other five were off by 0.8 eV on average (about 80%). These checks, and any counts of repeated searches, are from calculations in our DFT code, another code. The quickest 26 of 28 steps that were searched afresh in both codes had the same sort of outcome, though in one a search found only a part of the path. Their r²SCAN+rVV10 barriers and other energies differed by a mean 0.018 eV (under 2%), and by at most 0.05 eV but for two reaction energies (0.13 and 0.28 eV), whose searches probably found different products. The other 2 weren't compared. RPBE has no dispersion term, so can put a state that dispersion binds, as it does a large adsorbed molecule, far too high. The methods' agreement is therefore also counted without it."}], "members": [{"member": "amorphous SiO₂ with 4.1 F per nm²; site 1; (*O)₂SiF₂; bond to *O (a back bond)", "note": "Its own record lists a doubt. It's to the lowest product found, which is at another bond or site than the path. The path's own is -0.43 eV in r²SCAN+rVV10.", "r²SCAN+rVV10": -1.11, "HSE06-D3(BJ)": -0.86, "rev-vdW-DF2": -0.94, "RPBE": -0.05}, {"member": "amorphous SiO₂ with 4.1 OH per nm²; site 1; (*O)₂SiF₂; bond to *O (a back bond)", "note": "Its own record lists a doubt. It's to the lowest product found, which is at another bond or site than the path. The path's own is -0.71 eV in r²SCAN+rVV10.", "r²SCAN+rVV10": -1.18, "HSE06-D3(BJ)": -1.02, "rev-vdW-DF2": -1.01, "RPBE": -0.19}, {"member": "amorphous Si₃N₄ with 4.3 F and 4.3 NH per nm²; site 1; (*N)₂SiF₂; bond to *N (a back bond)", "note": "Its own record lists a doubt. It's to the lowest product found, which is at another bond or site than the path. The path's own is -2.22 eV in r²SCAN+rVV10.", "r²SCAN+rVV10": -2.54, "HSE06-D3(BJ)": -2.33, "rev-vdW-DF2": -2.3, "RPBE": -1.49}, {"member": "α-cristobalite SiO₂(101) with 4.9 F per nm²; site 1; (*O)₂SiF₂; bond to *O (a back bond)", "note": "Its own record lists a doubt. It's to the lowest product found, which is at another bond or site than the path. The path's own is -0.37 eV in r²SCAN+rVV10.", "r²SCAN+rVV10": -0.81, "HSE06-D3(BJ)": -0.5, "rev-vdW-DF2": -0.62, "RPBE": 0.29}], "agreement": {"margin": 0.03, "all methods but RPBE": {"on_each_member's_sign": {"agree": 4, "disagree": 0}, "on_each_pair's_order": {"agree": 6, "disagree": 0}}, "all methods": {"on_each_member's_sign": {"agree": 3, "disagree": 1}, "on_each_pair's_order": {"agree": 6, "disagree": 0}}, "HSE06-D3(BJ) against r²SCAN+rVV10": {"on_each_member's_sign": {"agree": 4, "disagree": 0}, "on_each_pair's_order": {"agree": 6, "disagree": 0}, "mean_difference": 0.233, "mean_absolute_difference_as_percent_of_the_mean_size": 16.5, "mean_absolute_difference_in_changes_between_members_as_percent_of_their_mean_size": 9.3}, "rev-vdW-DF2 against r²SCAN+rVV10": {"on_each_member's_sign": {"agree": 4, "disagree": 0}, "on_each_pair's_order": {"agree": 6, "disagree": 0}, "mean_difference": 0.193, "mean_absolute_difference_as_percent_of_the_mean_size": 13.7, "mean_absolute_difference_in_changes_between_members_as_percent_of_their_mean_size": 4.4}, "RPBE against r²SCAN+rVV10": {"on_each_member's_sign": {"agree": 3, "disagree": 1}, "on_each_pair's_order": {"agree": 6, "disagree": 0}, "mean_difference": 1.05, "mean_absolute_difference_as_percent_of_the_mean_size": 74.5, "mean_absolute_difference_in_changes_between_members_as_percent_of_their_mean_size": 6.5}}}]}